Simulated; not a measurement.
{"formula": "HgZnTe2", "space_group": "Pmn2_1", "property": "spin–orbit splittings at the band edges", "method": {"name": "r²SCAN with spin–orbit coupling", "program": "dft", "known_error": "In our tests on 11 semiconductors with no atom heavier than tellurium, r²SCAN's split-off energies were typically 5% under the measured ones (in Carrier and Wei, arXiv:cond-mat/0403409), while its gaps are usually too narrow, and its spin splittings have had only one test against measurement (Sakano et al., arXiv:1205.3005)."}, "notes": ["The bands, and so the gap, were made self-consistent with spin–orbit coupling, with no atom moved.", "The remaining notes are on the crystal's structure and ground state.", "The ground state's two gaps alone don't show whether spin–orbit coupling has inverted the bands.", "With spin–orbit coupling a gap in r²SCAN+rVV10 is usually too narrow, unless the bands are inverted, so it needn't be nearer the real one than the gap without."], "caution": "Some of these results are doubtful; see the notes after them.", "values": {"r²SCAN_gap_without_the_coupling_eV": 0.52, "r²SCAN_gap_with_the_coupling_eV": 0.31, "valence_top_at": "Γ", "conduction_bottom_at": "Γ", "valence_spin_splitting_meV": 0, "valence_spin_splitting_coefficient_α_eV_Å": 0.52, "conduction_spin_splitting_meV": 0, "conduction_spin_splitting_coefficient_α_eV_Å": 0.52}, "structure": {"cell": {"a": 4.439, "b": 8.916, "c": 6.302}, "sites": [["Hg", "2a", 0, 0.1388, 0], ["Zn", "2a", 0, 0.6185, -0.0003], ["Te", "2a", 0, 0.3907, 0.2679], ["Te", "2a", 0, 0.8652, 0.2264]], "relaxed_in": "r²SCAN+rVV10", "starting_structure": "a calculated one from the Alexandria database"}, "ground_state": {"method": "r²SCAN+rVV10", "program": "dft", "energy_above_hull_meV_per_atom": 8, "magnetic_order": "none"}, "notes_on_the_results": {"notes": ["In so narrow a gap the coupling may have inverted the bands, which this calculation doesn't check.", "r²SCAN's gap with the coupling, 0.31 eV, is well under HSE06's with spin–orbit coupling, 0.68, which can make the spin splittings many times too large.", "Without the coupling, the valence edge at Γ has three levels within 144 meV. With it, the second pair of levels there lies 82 meV lower than the first, and the third 829 meV lower. The closest fit to one threefold level has a split-off energy of 781 meV. That doesn't count as a value, since without the coupling another level lies 850 meV lower, and the coupling here may be strong enough to mingle the two.", "Without the coupling, the conduction edge isn't a threefold level that lies clear of the other bands, so it gets no split-off energy.", "Spins at the valence edge: the band's two branches lie within 1 meV of each other. Near Γ they part by 2αk, with a linear coefficient α of 0.52 eV Å along [1 0 0], 0.26 along [0 1 0], and next to nothing at right angles to both. The spins mix Rashba's pattern with Dresselhaus's. Their component along any one axis makes up at most 88% of their squared length, with each direction of k weighted by its splitting squared. By the same measure, Rashba's pattern makes up 83%. But the spin–orbit field that splits the branches keeps less to one axis than the spins do, since they follow it more fully along some axes than along others. The field's share, which is the largest α² over the sum of α² along α's three principal axes, is 80%, and counts as the overall share.", "Spins at the conduction edge: the band's two branches lie within 1 meV of each other. Near Γ they part by 2αk, with a linear coefficient α of 0.52 eV Å along [1 0 0] and next to nothing across it. The spins keep mostly to one axis, along [0 1 0]. Their component along it makes up 100% of their squared length, with each direction of k weighted by its splitting squared. By the same measure, Rashba's pattern makes up 48%.", "The remaining notes are on the crystal's structure and ground state.", "Another structure of this formula, one built by analogy in space group I-42d, lies 6 meV per atom below the crystal.", "In r²SCAN+rVV10, a gap as narrow as this crystal's is often half the real one, or less."]}, "run_times": {"this_property": ["r²SCAN single point, 2 runs (8 atoms): 8 s (36 k-points) and 16 s (144 k-points) on 4 vCPUs (AMD EPYC).", "r²SCAN single point with band energies (8 atoms, 96 k-points, bands at 126 k-points): 16 s on 16 vCPUs (AMD EPYC).", "r²SCAN single point with band energies (8 atoms, 96 k-points, bands at 4 k-points): 15 s on 4 vCPUs (AMD EPYC).", "r²SCAN+SOC single point with band energies (8 atoms, 72 k-points, with a search for the band edges over many further k-points): 46 s on 16 vCPUs (AMD EPYC).", "Together these used 19 vCPU-minutes."]}}